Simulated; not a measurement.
{"material": "amorphous Sm₀.₈Nb₀.₂O₁.₇ on GaN", "family": "amorphous insulators on GaN and silicon carbide", "design": {"channel": "GaN", "host": "Sm", "guest": "Nb", "share": 0.2, "nitrogen": 0}, "what": "one cell of amorphous Sm₀.₈Nb₀.₂O₁.₇", "formula": "Nb7Sm29O61", "method": "Quenched from the melt with the learned potential PET-MAD, which also gave the vibrations, and relaxed with its cell in r²SCAN (our DFT code). The gap with vibrations is from one snapshot, so its difference from the gap at rest is noisy. A gap is at Γ. It passes over one filled level for every 20 anions, and up to as many empty ones that are spread over fewer than ten atoms. The optical permittivity is from r²SCAN in VASP.", "check_against_measurements": {"summary": "Barriers for holes were compared with 18 photoemission values from three groups, mostly of simple oxides on GaN. A change of insulator within one group's values was 0.63 eV off, against 1.03 eV for predicting no change, but among the metal oxides alone it was hardly better than predicting no change. Barriers for electrons failed the same check (1.6 eV off, no better than no change), and oxynitrides, the interface's own dipole and the other properties are unchecked.", "properties": {"barrier for holes": {"bar": "missed, with an error in a change of 0.63 eV, where 0.5 was allowed and predicting no change gives 1.03", "least_change_taken_as_resolved": "0.65 eV"}}, "failed": {"barrier for electrons": "an error in a change of 1.63 eV, against a bar of 0.50 and 1.60 for predicting no change"}}, "known_limit": "Against 12 measured cases on GaN and SiC, ten of this method's conduction edges were within about 0.8 eV, as often high as low. MgO's was about 3 eV too low, and that of an oxide of Al and Ti 1.5 eV too high. So a change in the barrier for electrons between insulators was no better than predicting none. Where our DFT code holds a lanthanide's 4f shell in the core, it uses pslibrary's PAW files with an added f projector. That projector was set by agreement with VASP, so a repeat in VASP isn't wholly independent.", "caveats": ["The learned potential treated Sm as Y. DFT has Sm with its 4f shell in the core, so the edges leave out any 4f levels.", "By our own rule, a cell is partly crystallised if its cations' strongest Bragg peak is over half a perfect crystal's. Glassy ones have 0.15 to 0.4 of it, and some lie between.", "The hybrid's gaps of these glasses can miss those of real films by about 2 eV either way. Silica's is 9.9 eV against a measured 8.9 (Afanas'ev and Stesmans, 2000), and MgO's barriers on GaN are 2.3 eV for holes and 0.1 for electrons, against a measured 1.2 and 2.8 (Supardan and colleagues, 2019)."], "quench_ps": 13.8, "partly_crystallised": false, "density_g_cm3": 6.829, "optical_permittivity_zz": 4.258, "gap_ev": {"r2scan": 3.864, "hse06": 4.919, "dielectric_dependent_pbe0": 5.548, "dielectric_dependent_pbe0_with_vibrations": 5.239}, "cations": {"Nb": {"anions_around": 5.571, "median_bond_angstrom": 1.952}, "Sm": {"anions_around": 6.586, "median_bond_angstrom": 2.377}}, "largest_force_left_ev_angstrom": 0.035, "structure_from_learned_potential": {"lattice_angstrom": [[11.132, 0.0, 0.0], [0.0, 11.132, 0.0], [0.0, 0.0, 11.132]], "sites_fractional": [["O", 0.4784, 0.4452, 0.7195], ["Sm", 0.4156, 0.484, 0.2232], ["O", 0.6377, 0.252, 0.5578], ["O", 0.9056, 0.0916, 0.6406], ["Sm", 0.7926, 0.5583, 0.631], ["O", 0.4554, 0.0428, 0.5266], ["O", 0.2333, 0.4118, 0.2888], ["Sm", 0.2189, 0.5202, 0.4525], ["O", 0.1739, 0.1252, 0.0354], ["O", 0.8981, 0.4084, 0.2408], ["O", 0.5877, 0.6425, 0.2214], ["O", 0.8969, 0.7219, 0.5884], ["O", 0.6071, 0.8931, 0.3547], ["O", 0.1734, 0.718, 0.529], ["Nb", 0.5396, 0.2433, 0.1693], ["Sm", 0.9787, 0.0902, 0.4512], ["O", 0.2825, 0.3862, 0.9215], ["O", 0.6462, 0.2216, 0.8563], ["Sm", 0.09, 0.695, 0.7084], ["Sm", 0.7641, 0.2292, 0.7008], ["O", 0.0913, 0.196, 0.2681], ["O", 0.7971, 0.5608, 0.0528], ["Sm", 0.9113, 0.4522, 0.9226], ["Sm", 0.5354, 0.4091, 0.5084], ["Sm", 0.6578, 0.7138, 0.0251], ["O", 0.851, 0.8022, 0.0654], ["O", 0.6573, 0.0132, 0.6591], ["O", 0.5065, 0.8088, 0.6105], ["O", 0.9844, 0.5202, 0.7419], ["O", 0.7472, 0.4611, 0.8005], ["O", 0.4824, 0.1054, 0.063], ["O", 0.1132, 0.8139, 0.12], ["Sm", 0.5419, 0.7133, 0.4133], ["Nb", 0.0326, 0.363, 0.6613], ["O", 0.2921, 0.0341, 0.3043], ["Sm", 0.4662, 0.6454, 0.728], ["Sm", 0.9769, 0.6545, 0.1278], ["O", 0.3268, 0.6247, 0.1019], ["O", 0.8641, 0.7062, 0.2838], ["Sm", 0.2587, 0.9026, 0.4603], ["Sm", 0.266, 0.2213, 0.376], ["O", 0.0763, 0.4977, 0.0452], ["O", 0.301, 0.9201, 0.6594], ["O", 0.6058, 0.5981, 0.5723], ["O", 0.1615, 0.0092, 0.8331], ["Sm", 0.881, 0.2088, 0.1842], ["Sm", 0.4723, 0.9602, 0.2235], ["O", 0.0793, 0.9141, 0.3817], ["O", 0.33, 0.8902, 0.0944], ["O", 0.9906, 0.8663, 0.7545], ["Sm", 0.0009, 0.7318, 0.4206], ["Sm", 0.3328, 0.0308, 0.9558], ["Sm", 0.7846, 0.8849, 0.2482], ["O", 0.3719, 0.2845, 0.1708], ["O", 0.9197, 0.0231, 0.2133], ["Sm", 0.1642, 0.3187, 0.1098], ["O", 0.1778, 0.4574, 0.6467], ["Nb", 0.4914, 0.9636, 0.6708], ["Sm", 0.6475, 0.0843, 0.4577], ["O", 0.8664, 0.3749, 0.5945], ["Sm", 0.3183, 0.3396, 0.7252], ["O", 0.7621, 0.482, 0.4255], ["Sm", 0.8291, 0.9071, 0.6399], ["Nb", 0.2582, 0.7518, 0.1873], ["O", 0.5428, 0.6193, 0.9008], ["Sm", 0.5859, 0.4141, 0.8875], ["Nb", 0.9071, 0.3917, 0.4111], ["O", 0.9382, 0.2956, 0.7964], ["Nb", 0.9059, 0.8369, 0.9042], ["Sm", 0.1199, 0.0101, 0.1957], ["Sm", 0.6529, 0.054, 0.96], ["O", 0.495, 0.9585, 0.847], ["O", 0.6318, 0.8996, 0.0996], ["O", 0.9756, 0.2762, 0.0271], ["O", 0.5722, 0.4028, 0.0879], ["Sm", 0.0188, 0.141, 0.8902], ["O", 0.5641, 0.3714, 0.3071], ["O", 0.3481, 0.3345, 0.5178], ["Sm", 0.7136, 0.4951, 0.2247], ["O", 0.2744, 0.6583, 0.7804], ["O", 0.0127, 0.6955, 0.9171], ["O", 0.1495, 0.6597, 0.2838], ["O", 0.5404, 0.1353, 0.3011], ["Nb", 0.223, 0.0693, 0.6913], ["O", 0.4128, 0.5603, 0.4075], ["O", 0.8691, 0.0122, 0.9234], ["O", 0.0114, 0.5237, 0.4494], ["O", 0.1772, 0.0841, 0.5258], ["O", 0.1409, 0.2301, 0.7267], ["O", 0.762, 0.7947, 0.8335], ["O", 0.8229, 0.9575, 0.4483], ["Sm", 0.2276, 0.5651, 0.941], ["O", 0.0514, 0.2969, 0.4984], ["O", 0.8428, 0.2222, 0.3847], ["O", 0.366, 0.7977, 0.3185], ["O", 0.3647, 0.1376, 0.7513], ["O", 0.699, 0.1881, 0.1115]]}, "structure_after_r2scan": {"lattice_angstrom": [[11.086, -0.14, 0.083], [-0.14, 11.292, 0.011], [0.083, 0.011, 11.632]], "sites_fractional": [["O", 0.4926, 0.4594, 0.6995], ["Sm", 0.4197, 0.4976, 0.2304], ["O", 0.6242, 0.2589, 0.5674], ["O", 0.8922, 0.0775, 0.6231], ["Sm", 0.8026, 0.5495, 0.6326], ["O", 0.4396, 0.0493, 0.5276], ["O", 0.2338, 0.4183, 0.296], ["Sm", 0.2205, 0.5209, 0.4609], ["O", 0.1723, 0.1398, 0.0367], ["O", 0.9173, 0.4018, 0.2586], ["O", 0.5956, 0.6512, 0.2274], ["O", 0.9106, 0.7146, 0.602], ["O", 0.6119, 0.918, 0.3514], ["O", 0.1717, 0.717, 0.5274], ["Nb", 0.5341, 0.255, 0.1674], ["Sm", 0.9792, 0.073, 0.442], ["O", 0.3531, 0.3816, 0.8947], ["O", 0.6451, 0.2186, 0.8593], ["Sm", 0.0917, 0.6994, 0.7127], ["Sm", 0.7585, 0.2135, 0.6982], ["O", 0.0915, 0.1941, 0.273], ["O", 0.799, 0.5547, 0.0568], ["Sm", 0.9138, 0.4589, 0.9156], ["Sm", 0.5506, 0.4284, 0.5027], ["Sm", 0.6461, 0.7031, 0.0301], ["O", 0.8475, 0.7993, 0.0614], ["O", 0.6459, 0.0187, 0.6462], ["O", 0.4904, 0.8233, 0.602], ["O", 0.992, 0.5105, 0.734], ["O", 0.7426, 0.4793, 0.8065], ["O", 0.4766, 0.1165, 0.0646], ["O", 0.1109, 0.8109, 0.117], ["Sm", 0.5461, 0.7313, 0.4151], ["Nb", 0.0359, 0.3539, 0.6636], ["O", 0.2918, 0.0355, 0.3071], ["Sm", 0.4836, 0.6567, 0.7251], ["Sm", 0.9852, 0.6509, 0.1173], ["O", 0.3378, 0.6409, 0.1088], ["O", 0.86, 0.6844, 0.276], ["Sm", 0.2653, 0.9007, 0.4635], ["Sm", 0.2858, 0.2244, 0.3684], ["O", 0.1046, 0.5019, 0.0273], ["O", 0.2847, 0.9134, 0.667], ["O", 0.6239, 0.6256, 0.5644], ["O", 0.1537, 0.0091, 0.8406], ["Sm", 0.8741, 0.207, 0.1925], ["Sm", 0.4698, 0.9715, 0.2192], ["O", 0.0921, 0.9052, 0.3682], ["O", 0.316, 0.9058, 0.0996], ["O", 0.9778, 0.8701, 0.761], ["Sm", 0.9914, 0.7335, 0.4213], ["Sm", 0.3289, 0.0374, 0.9528], ["Sm", 0.7839, 0.8724, 0.2432], ["O", 0.3653, 0.2937, 0.1722], ["O", 0.9174, 0.0203, 0.2241], ["Sm", 0.1525, 0.328, 0.1286], ["O", 0.1846, 0.443, 0.6466], ["Nb", 0.4789, 0.9752, 0.6689], ["Sm", 0.6335, 0.1052, 0.4502], ["O", 0.8691, 0.3612, 0.5998], ["Sm", 0.3368, 0.3278, 0.7033], ["O", 0.7652, 0.4645, 0.4367], ["Sm", 0.8167, 0.8929, 0.6359], ["Nb", 0.2549, 0.7557, 0.19], ["O", 0.51, 0.6122, 0.9121], ["Sm", 0.5705, 0.4061, 0.8873], ["Nb", 0.9134, 0.3802, 0.4225], ["O", 0.9355, 0.2913, 0.796], ["Nb", 0.8904, 0.8324, 0.901], ["Sm", 0.1282, 0.0092, 0.1931], ["Sm", 0.6514, 0.0496, 0.9633], ["O", 0.4931, 0.9625, 0.8375], ["O", 0.6225, 0.8933, 0.097], ["O", 0.9657, 0.2847, 0.0338], ["O", 0.5702, 0.4055, 0.0894], ["Sm", 0.0152, 0.1451, 0.9019], ["O", 0.5699, 0.3801, 0.3019], ["O", 0.3583, 0.344, 0.5072], ["Sm", 0.7328, 0.5067, 0.2372], ["O", 0.2843, 0.656, 0.7746], ["O", 0.9844, 0.6889, 0.9075], ["O", 0.1493, 0.6592, 0.2793], ["O", 0.5119, 0.1574, 0.3048], ["Nb", 0.2075, 0.0579, 0.6944], ["O", 0.4195, 0.5714, 0.4114], ["O", 0.8615, 0.0089, 0.9286], ["O", 0.0054, 0.5188, 0.4613], ["O", 0.1659, 0.0709, 0.5361], ["O", 0.1399, 0.2236, 0.7278], ["O", 0.7421, 0.7937, 0.8391], ["O", 0.8508, 0.9016, 0.4449], ["Sm", 0.2862, 0.5567, 0.9347], ["O", 0.0518, 0.2928, 0.5024], ["O", 0.8336, 0.2125, 0.3915], ["O", 0.3675, 0.8018, 0.3114], ["O", 0.3603, 0.1223, 0.7376], ["O", 0.6885, 0.1814, 0.124]]}, "run_times": ["r²SCAN and HSE06 on the channel's crystal in our DFT code (4 atoms): 11 s on 16 vCPUs (Intel Xeon).", "melt, quench and vibrations of the glass with PET-MAD, 6 runs (97 atoms): 1,228 to 1,365 s each on 4 vCPUs (AMD EPYC).", "r²SCAN relaxation of the glass in our DFT code, 6 runs (97 atoms): 435 to 869 s each on 16 vCPUs (Intel Xeon).", "levels of the glass in our DFT code, once with HSE06 and twice with dielectric-dependent PBE0, 6 runs (97 atoms): 341 to 503 s each on 16 vCPUs (Intel Xeon).", "melt and quench of the insulator on the channel with PET-MAD, 10 runs (274 atoms): 863 to 1,478 s each on 16 vCPUs (AMD EPYC).", "r²SCAN relaxation of the stack in our DFT code, 10 runs (364 atoms): 474 to 1,004 s each on 16 vCPUs (Intel Xeon)."]}